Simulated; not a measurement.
{"formula": "BaBiO3", "space_group": "C2/m", "property": "lattice thermal conductivity", "of": {"temperature_K": 300}, "method": {"name": "harmonic phonons by finite displacements in r²SCAN", "program": "Our DFT code for the forces and phonopy 4.13 for the interpolation, with our own scripts for the force constants and sums", "known_error": "In our tests of r²SCAN, 11 of 136 crystals with a measured structure had an imaginary mode, and in 7 crystals whose lowest mode was at 20i to 73i cm⁻¹, VASP's lay within 9 cm⁻¹ of it."}, "notes": ["Wavevectors q are in the reciprocal axes of the conventional cell.", "The vibrations are calculated without spin–orbit coupling, which can shift them with such heavy atoms."], "caution": "Some of these results are doubtful; see the notes after them.", "values": {"conductivity_W_per_m_K": null}, "structure": {"cell": {"a": 10.641, "b": 6.15, "c": 6.207, "beta": 125.33}, "sites": [["Ba", "4i", 0.2489, 0, 0.7425], ["Bi", "2a", 0, 0, 0], ["Bi", "2d", 0, 0.5, 0.5], ["O", "4i", 0.2606, 0, 0.1886], ["O", "8j", 0.0396, 0.2577, 0.3011]], "relaxed_in": "r²SCAN", "starting_structure": "a measured one from the Crystallography Open Database"}, "measured": ["The measured thermal conductivity of the lattice is about 1.6 W/(m K), at 300 K, by steady-state heat flow, on a single crystal (Henriques et al., Advanced Science, 2025).", "Defects scatter too, so a real sample's value tends to lie below a perfect crystal's."], "ground_state": {"method": "r²SCAN", "program": "our DFT code", "energy_above_hull_meV_per_atom": 0, "magnetic_order": "none"}, "notes_on_the_results": {"notes": ["No conductivity was calculated, since the Boltzmann equation needs every phonon to be real.", "There are imaginary modes at 1 of the 6 wavevectors that were calculated. The lowest calculated mode is 16i cm⁻¹ at the zone-boundary point q = (1, 0, 0). It has 57% of its kinetic energy on Ba and 43% on O. O moves furthest. So the crystal would probably distort at 0 K, unless zero-point motion prevents it. Heat can make such a structure stable, which harmonic phonons can't show.", "The remaining notes are on the crystal's structure and ground state.", "In r²SCAN, a gap as narrow as this crystal's is often half the real one, or less."]}, "run_times": {"this_property": ["Our DFT code, r²SCAN single point, 85 runs: from 5 s (10 atoms, 384 k-points) to 75 s (20 atoms, 192 k-points) on 16 vCPUs, summing to 37 min.", "Our DFT code, r²SCAN DFPT permittivity and Born charges with their ground state (10 atoms, 5×5×5 k-mesh, 6×6×6 k-mesh for the field's response in a reduced basis): 91 s on 16 vCPUs (AMD EPYC).", "phonopy, phonon spectrum and thermal properties from given force constants (10 atoms): 4 s on 4 vCPUs (Intel Xeon).", "phonopy, phonon density of states from given force constants (10 atoms): 2 s on 4 vCPUs (Intel Xeon).", "Together these used 10 vCPU-hours."]}}